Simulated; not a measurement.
{"property": "core-level binding energies and their shifts (XPS)", "surface": "bare RuAl(110)", "species": "SiMe2(NMe2)2 (bis(dimethylamino)dimethylsilane), adsorbed whole. 2 of its N are each bonded to 1 Ru of the surface.", "structure_from": "r²SCAN+rVV10 in our DFT code relaxed it, after a search with a learned potential. It's the lowest structure found in which the adsorbate stays whole, and its reactions, which may lead lower, weren't searched for. In that functional it lies at -1.58 eV from the clean slab and the free adsorbate.", "series": ["Core levels after adsorption of SiMe2(NMe2)2 on bare silicides and aluminides, changing the compound"], "slab": "The slab was cut from the bulk crystal, with 4 atomic layers. The lowest 2 are held at the bulk's places. Here its cell has 32 Ru, 32 Al, Si, 6 C, 18 H and 2 N in all, on 1.00 nm², which makes 1.00 of the added species per nm².", "definition": "A binding energy is the energy that takes one electron out of that atom's core shell, with the other electrons relaxed and the nuclei held, as in the main line of an X-ray photoelectron spectrum (XPS). It counts from the Fermi level. For a shift from a gas, the clean face's work function is added. A shift is this line less the other, so that a positive one is a higher binding energy. Its initial-state part is the change in the depth of the shell's Kohn–Sham level without a hole, and its final-state part is the rest, which is negative where the hole is better screened. Satellites, multiplets and vibrations are left out.", "method": "Plane-wave PAW DFT in VASP 6.6.1, in r²SCAN, RPBE and PBEsol, all on that one structure, with a cutoff of 450 eV, real-space projectors, Gaussian smearing of 0.15 eV, a Γ-centred 3×3 mesh, and the Coulomb kernel cut off across the vacuum. The PAW files are Ru, Al_GW, Si_GW, C, H and N_GW. Each energy is the difference of two self-consistent total energies, with and without the hole (ΔSCF). The hole is spherical and has no spin, and the rest of the core is frozen. The runs have no spin. The electron goes to the Fermi level. Our own classical correction, for a charge and its mirror image with the calculated dipole, takes out the repulsion of the hole's periodic images. Charges are Bader's, from critic2, and count the hole's own. They're only a rough guide to a shift, since a hole makes its atom's basin swell, and the border between two atoms of one element moves easily. So a species' gain of Bader electrons overstates what the hole draws from the slab, most of all where its atom is bonded to the surface. A bond here is a distance within about 0.4 Å of the sum of two covalent radii.", "scale": "The calculation gives only differences, so each functional is made to match one measured line of each element, which no shift depends on: Si 2p3/2 at 107.1 eV in SiH4 gas (our estimate from the 107.3 eV that Ozaki et al., 2016 give for Si 2p, which we take for the doublet's centre); N 1s at 405.52 eV in NH3 gas (as given by Jana and Herbert, 2023); C 1s at 290.84 eV in CH4 gas (as given by Wang and Chong, 2025); Ru 3d5/2 at 280 eV from the Fermi level in ruthenium (as given by the X-Ray Data Booklet); Al 2p3/2 at 72.7 eV from the Fermi level in aluminium (as given by Preobrajenski et al., 2021).", "known_errors": "Our lab check was on faces of metals, clean and with atoms or small molecules. r²SCAN missed 19 measured shifts of the substrate's own top atoms by 0.07 eV on average, or 20% of their mean size (RPBE by 0.06 eV and PBEsol by 0.06 eV), and by 0.1 at most, and had the right sign in 15 of the 15 of 0.2 eV or more. It missed 34 binding energies by 0.20 eV on average, or 0.05% (RPBE by 0.26 eV and PBEsol by 0.27 eV), and by 0.7 at most. In a change of those from one species or surface to another it missed by 0.29 eV, or 23% of the changes' mean size. That met our own marks. It had no case like this one, with such a species on this sort of substrate, so these values' errors may be larger. The scale of Ru and Al is set in a metallic crystal, and carries over to other materials less well. On such scales r²SCAN's binding energies of gases were off from measurements by -0.1 to +0.1 eV for Sn, -1.2 to -0.3 eV for Ti, -1.1 to -0.3 eV for Cr, +0.3 to +0.4 eV for Fe and +0.2 to +0.9 eV for Co (at most 0.3%), and no other element was tested. A distance between such a line and another element's has that error too, and shifts between like compounds should be surer. On the molecules by which we chose the PAW files, r²SCAN's shifts differed on average from those of all-electron PySCF, whose whole core relaxes, by 0.18 eV for Si (7%; 6 molecules; 0.11 eV in the final-state part alone), 0.04 eV for N (1%; 8 molecules; 0.02 eV in the final-state part alone), 0.05 eV for C (1%; 10 molecules; 0.03 eV in the final-state part alone), 0.34 eV for Ru (5%; 3 molecules; 0.07 eV in the final-state part alone) and 0.15 eV for Al (6%; 6 molecules; 0.09 eV in the final-state part alone). In tests on Al, Cu or Ru, a line moved by 0.02 eV on average and 0.07 at most with the holes twice as far apart, at the same coverage (6 holes, in PBEsol); by 0.01 eV on average and 0.02 at most with a finer k-mesh (6 holes, in PBEsol); by 0.04 eV on average and 0.14 at most with a cutoff of 600 eV and exact projectors (6 holes, in r²SCAN). At the top of a tall species the holes' distance moved one by 0.11 eV. No thicker slab of a metal was tested. No shift of a surface species from a free molecule was checked against measurements, and such a one also has the error of the face's vacuum level. The lines are for this coverage, and include the field of the species in the other cells. In three PBEsol tests outside metals, a quarter of the coverage moved a line by 0.14 to 0.37 eV, or 14 to 27% of the species' change to the vacuum level. A line also depends on its structure: bonds 0.02 Å shorter moved one molecule's Hf 4f by 0.22 eV.", "substrate": {"about": "Its own lines are of a hole in a supercell of 128 atoms of the bulk crystal, at the slab's calculated lattice. The scales' crystals have lattices of their own, so even a pure metal's line can differ a little from the one that sets its scale.", "binding_energy_eV": {"Ru 3d5/2": {"r²SCAN": 278.67, "RPBE": 278.71, "PBEsol": 278.68}, "Al 2p3/2": {"r²SCAN": 71.62, "RPBE": 71.71, "PBEsol": 71.67}}, "clean_face's_work_function_eV": {"r²SCAN": 4.75, "RPBE": 4.58, "PBEsol": 4.8}, "work_function_with_the_species_in_r²SCAN_eV": 3.13}, "lines": [{"line": "Si 2p3/2", "atom": "Si1", "which_is": "Si in SiMe2(NMe2)2, bonded to 2 N and 2 C", "atoms_like_it_with_itself": 1, "bond_lengths_ang": {"N": [1.81, 1.81], "C": [1.87, 1.88]}, "height_over_the_clean_face's_outermost_heavy_atom_ang": 3.2, "doubt": "With a hole in every cell the work function is under 2 eV, so the species probably draws too many electrons. In one such test, putting the holes twice as far apart cut those by 30%, and the line by 0.11 eV.", "binding_energy_eV": {"r²SCAN": 101.88, "RPBE": 101.83, "PBEsol": 101.77}, "shifts": [{"from": "free SiMe2(NMe2)2's Si bonded to 2 N and 2 C", "eV": {"r²SCAN": 0.69, "RPBE": 0.56, "PBEsol": 0.67}, "initial-state_part_in_r²SCAN_eV": 2.53, "final-state_part_in_r²SCAN_eV": -1.84}], "in_r²SCAN": {"bader_charge_without_and_with_the_hole_e": [2.88, 2.23], "species'_gain_of_bader_electrons_with_the_hole": 0.49, "correction_for_the_hole's_images_already_included_eV": -0.08}}, {"line": "N 1s", "atom": "N2", "which_is": "N in SiMe2(NMe2)2, bonded to 2 C and Si, and to Ru of the surface", "atoms_like_it_with_itself": 2, "bond_lengths_ang": {"C": [1.49, 1.49], "Si": [1.81], "surface Ru": [2.35]}, "height_over_the_clean_face's_outermost_heavy_atom_ang": 2.5, "doubt": "With a hole in every cell the work function is under 2 eV, so the species probably draws too many electrons. In one such test, putting the holes twice as far apart cut those by 30%, and the line by 0.11 eV.", "binding_energy_eV": {"r²SCAN": 399.63, "RPBE": 399.65, "PBEsol": 399.76}, "shifts": [{"from": "free SiMe2(NMe2)2's N bonded to 2 C and Si", "eV": {"r²SCAN": 0.73, "RPBE": 0.63, "PBEsol": 0.75}, "initial-state_part_in_r²SCAN_eV": 3.05, "final-state_part_in_r²SCAN_eV": -2.32}], "in_r²SCAN": {"bader_charge_without_and_with_the_hole_e": [-1.43, -1.3], "species'_gain_of_bader_electrons_with_the_hole": 0.44, "correction_for_the_hole's_images_already_included_eV": -0.05}}, {"line": "C 1s", "atom": "C3", "which_is": "C in SiMe2(NMe2)2, bonded to 3 H and N", "atoms_like_it_with_itself": 4, "bond_lengths_ang": {"H": [1.09, 1.09, 1.1], "N": [1.49]}, "height_over_the_clean_face's_outermost_heavy_atom_ang": 3.0, "doubt": "With a hole in every cell the work function is under 2 eV, so the species probably draws too many electrons. In one such test, putting the holes twice as far apart cut those by 30%, and the line by 0.11 eV.", "binding_energy_eV": {"r²SCAN": 285.91, "RPBE": 285.87, "PBEsol": 285.82}, "shifts": [{"from": "free SiMe2(NMe2)2's C bonded to 3 H and N", "eV": {"r²SCAN": -0.38, "RPBE": -0.52, "PBEsol": -0.4}, "initial-state_part_in_r²SCAN_eV": 1.76, "final-state_part_in_r²SCAN_eV": -2.14}], "in_r²SCAN": {"bader_charge_without_and_with_the_hole_e": [0.25, -0.81], "species'_gain_of_bader_electrons_with_the_hole": 0.43, "range_of_the_like_atoms'_initial-state_shifts_from_this_one_eV": [0.0, 0.05], "correction_for_the_hole's_images_already_included_eV": -0.05}}, {"line": "C 1s", "atom": "C4", "which_is": "C in SiMe2(NMe2)2, bonded to 3 H and Si", "atoms_like_it_with_itself": 2, "bond_lengths_ang": {"H": [1.09, 1.09, 1.09], "Si": [1.87]}, "height_over_the_clean_face's_outermost_heavy_atom_ang": 3.1, "doubt": "With a hole in every cell the work function is under 2 eV, so the species probably draws too many electrons. In one such test, putting the holes twice as far apart cut those by 30%, and the line by 0.11 eV.", "binding_energy_eV": {"r²SCAN": 284.54, "RPBE": 284.53, "PBEsol": 284.5}, "shifts": [{"from": "free SiMe2(NMe2)2's C bonded to 3 H and Si", "eV": {"r²SCAN": -0.3, "RPBE": -0.44, "PBEsol": -0.34}, "initial-state_part_in_r²SCAN_eV": 1.77, "final-state_part_in_r²SCAN_eV": -2.07}], "in_r²SCAN": {"bader_charge_without_and_with_the_hole_e": [-0.84, -1.46], "species'_gain_of_bader_electrons_with_the_hole": 0.43, "range_of_the_like_atoms'_initial-state_shifts_from_this_one_eV": [0.0, 0.1], "correction_for_the_hole's_images_already_included_eV": -0.06}}, {"line": "Ru 3d5/2", "atom": "Ru5", "which_is": "surface Ru bonded to 6 Al and 4 Ru, and to N of the species", "atoms_like_it_with_itself": 2, "bond_lengths_ang": {"Al": [2.58, 2.58, 2.59, 2.59, 2.67, 2.69], "Ru": [2.97, 3.01, 3.1, 3.11], "species N": [2.35]}, "height_over_the_clean_face's_outermost_heavy_atom_ang": 0.2, "binding_energy_eV": {"r²SCAN": 278.83, "RPBE": 278.84, "PBEsol": 278.84}, "shifts": [{"from": "the substrate's own line", "eV": {"r²SCAN": 0.16, "RPBE": 0.14, "PBEsol": 0.16}, "initial-state_part_in_r²SCAN_eV": 0.28, "final-state_part_in_r²SCAN_eV": -0.12}], "in_r²SCAN": {"bader_charge_without_and_with_the_hole_e": [-1.51, -1.36], "correction_for_the_hole's_images_already_included_eV": 0.0}}], "agreement_of_the_functionals": {"shifts_whose_sign_they_agree_on": 5, "shifts_whose_sign_they_disagree_on": 0, "their_mean_span": "0.11 eV, or 24% of the shifts' mean size"}, "clean_face's_top_atoms'_binding_energies_in_r²SCAN_eV": ["Ru bonded to 6 Al and 4 Ru, 0.0 Å deep: 278.53", "Ru bonded to 8 Al and 6 Ru, 2.1 Å deep: 278.81"], "structure": {"about": "In Å, with z along the outward normal. The atoms with lines are numbered, and the rest of the species and the slab's nearest atoms follow.", "cell_ang": [[11.907, 0.0, 0.0], [-5.954, 8.42, 0.0], [0.0, 0.0, 22.0]], "atoms": ["Si1 0.00 0.00 0.00", "N2 -1.52 -0.71 -0.67", "C3 1.77 -2.07 -0.18", "C4 -0.01 1.87 -0.07", "Ru5 1.50 -0.59 -3.02", "H 0.00 2.24 0.96", "H 0.86 2.29 -0.59", "H -0.88 2.28 -0.57", "C 0.01 -0.41 1.84", "H 0.89 0.04 2.31", "H 0.01 -1.47 2.08", "H -0.87 0.04 2.32", "C 2.68 0.10 -0.17", "N 1.52 -0.69 -0.68", "H 3.59 -0.30 -0.62", "H 2.60 1.15 -0.45", "H 2.76 0.02 0.93", "H 2.74 -2.41 -0.56", "H 1.02 -2.77 -0.54", "H 1.81 -2.10 0.91", "C -2.68 0.07 -0.15", "C -1.75 -2.09 -0.18", "H -2.61 1.12 -0.43", "H -2.75 -0.01 0.94", "H -3.59 -0.34 -0.60", "H -1.77 -2.12 0.91", "H -0.99 -2.78 -0.56", "H -2.71 -2.44 -0.56", "Ru -1.51 -0.59 -3.02", "Al -0.01 1.49 -3.28", "Al 2.97 1.52 -3.26", "Al -0.01 -2.68 -3.27", "Al 2.97 -2.70 -3.26", "Al -0.01 -0.59 -5.23", "Al 2.95 -0.59 -5.28", "Al 2.96 5.72 -3.26", "Ru 4.46 -0.59 -3.22", "Ru 1.47 7.83 -3.22", "Al 2.97 -6.89 -3.25", "Ru 1.48 3.62 -3.23", "Ru 4.47 -4.80 -3.23", "Ru 1.48 -2.68 -5.31", "Ru 1.48 1.50 -5.32", "Ru 4.46 3.62 -3.22", "Ru 1.47 -4.80 -3.23"]}, "run_times": ["the ground state of a slab in VASP, in PBEsol and then RPBE and then r²SCAN (91 atoms): 880 s on 16 vCPUs (Intel Xeon).", "a core hole of a slab in VASP, in PBEsol and then RPBE and then r²SCAN, 5 runs (91 atoms): 909 to 1,654 s each on 16 vCPUs (AMD EPYC, Intel Xeon)."]}